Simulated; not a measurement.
{"formula": "Zr2Ru5GaB2", "space_group": "P4/mbm", "property": "plasma frequency and Fermi velocity", "method": {"name": "r²SCAN", "program": "The DFT code and BoltzTraP2 26.3.1", "known_error": "In our tests on 28 metals, its plasma frequencies missed the measured ones by 13% in the median and were mostly too high, most of all in the magnets Fe and FeSn, at 1.7 and 2.6 times the measured."}, "notes": ["BoltzTraP2 interpolated the bands from 96 irreducible k-points. The sums over the Fermi surface are at 300 K, without spin–orbit coupling. The plasma frequency is Drude's, unscreened. All electrons are taken to have one mean free path λ, which isn't calculated. Correlations that make electrons heavier are left out."], "structure": {"cell": {"a": 9.319, "c": 3.07}, "sites": [["Zr", "4g", 0.1751, 0.6751, 0], ["Ru", "2c", 0, 0.5, 0.5], ["Ru", "8j", 0.0708, 0.2155, 0.5], ["Ga", "2a", 0, 0, 0], ["B", "4g", 0.3754, 0.8754, 0]], "relaxed_in": "r²SCAN", "starting_structure": "a calculated one from the Alexandria database"}, "values": {"plasma_frequency_eV": 3.41, "rms_fermi_velocity_1e5_m_per_s": 3.17, "resistivity_times_mean_free_path_1e-16_ohm_m2": 15.6, "lowest_plasma_frequency_eV": 2.62, "highest_plasma_frequency_eV": 4.59, "resistivity_times_mean_free_path_along_best_axis_1e-16_ohm_m2": 9.55, "resistivity_times_mean_free_path_along_worst_axis_1e-16_ohm_m2": 22.7}, "ground_state": {"method": "r²SCAN", "program": "dft", "energy_above_hull_meV_per_atom": 0, "magnetic_order": "none"}, "notes_on_the_results": {"notes": ["The plasma frequency is 2.62 eV in the ab plane and 4.59 along c, with a root mean square of 3.41. On their own k-mesh, these sums have 0.59 states per eV and atom at the Fermi level.", "The resistivity times λ is 22.7 × 10⁻¹⁶ Ω m² in the ab plane and 9.55 along c, with a harmonic mean of 15.6."]}, "run_times": {"this_property": ["r²SCAN single point with band energies, 3 runs (20 atoms, 162 k-points): from 13 s (bands at 45 k-points) to 47 s (bands at 320 k-points) on 16 vCPUs (AMD EPYC), summing to 77 s.", "BoltzTraP2, band interpolation and Boltzmann transport, 2 runs (20 atoms): 4 s (13 bands, 45 irreducible k-points) and 4 s (14 bands, 96 irreducible k-points) on 4 vCPUs (Intel Xeon).", "Together these used 21 vCPU-minutes."]}}